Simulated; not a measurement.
{"material": "amorphous SiO₂/largely crystalline HfO₂ with an oxide layer of 50% Lu and 50% Nd", "family": "dipole layers between amorphous silica and largely crystalline hafnia", "design": {"dopant": "Lu", "codopant": "Nd", "share": 50}, "added_cations_1e14_per_cm2": {"Lu": 3.63, "Nd": 3.63}, "method": "Learned potentials made this structure. NEP89 quenched the two films, and PET-MAD relaxed them, and then, with every mass set to 25 u, melted the middle of the stack at 5000 K, held it at 3200 K for 4.5 ps, cooled it to 1400 K in 9 ps and then to 100 K, and relaxed it. r²SCAN in our DFT code at 500 eV (PAW, Γ point, dipole correction) then relaxed it for up to 12 steps, towards 0.12 eV/Å. Atoms tagged 0 stayed where the potentials put them, and those tagged 2 moved as one body. The undoped stacks' and crystalline oxides' values were calculated beforehand in our DFT code, with the same PAW files. A threshold shift is the vacuum step of a blank, which is the same stack with a layer of HfO₂, less this stack's. The learned potential is poor for open 4f shells, so it melted La in place of Nd, and only the DFT relaxation tells the two apart. There Nd is trivalent, with its 4f electrons held in the core, so their levels are left out of the gap.", "check_against_measurements": "This method missed its check: for six elements, differences between mean shifts were 0.32 V off, where 0.25 was allowed and predicting no change gives 0.44. That supports a large change's direction, and not its size. The other quantities are unchecked. No measured shift was compared for Lu. No measured shift was compared for Nd.", "limits": "There is no silicon channel, gate metal or fixed charge, and the layer was put at the interface by hand. The potentials have no explicit long-range electrostatics. PET-MAD's energies favour large dipoles more than r²SCAN's do, so it probably exaggerates differences between layers. The slab's free faces can set its gap. The melt's height is fixed by an assumed volume for each oxide, which the added thickness mostly repeats.", "note": "This is one small glass. Its step scatters from glass to glass by 0.6 to 1.2 V, depending on the layer, so only the mean of many is a prediction. A state's shares are as our DFT code divides it among the atoms, and another division would give other shares.", "caution": "Some of these results are doubtful; see the notes after them.", "zero_of_the_shifts": "The blank only adds HfO₂ to HfO₂, which should shift nothing, yet its vacuum step lies 0.26 ± 0.05 V from that of the stack with no layer, for an unknown cause. So the zero of these shifts is unsure by about that much, and those from the blank were mostly more negative than the measured ones.", "threshold_shift_of_all_cells_V": {"mean": -0.295, "standard_error": 0.064, "cells": 128, "mean_from_the_stack_with_no_layer": -0.03}, "r2SCAN": {"vacuum_step_hafnia_less_silica_eV": -0.965, "slab_gap_eV": 3.668, "highest_filled_state_shares": {"O": 0.94, "Si": 0.0, "Hf": 0.05, "Lu": 0.0, "Nd": 0.0}, "lowest_empty_state_shares": {"O": 0.39, "Si": 0.01, "Hf": 0.6, "Lu": 0.01, "Nd": 0.0}, "threshold_shift_V": -0.627, "largest_force_left_eV_per_angstrom": 1.667, "dopants": {"Lu": {"effective_coordination_number": 5.46, "oxygen_bond_angstrom": 2.211, "share_of_its_oxygens_on_Si": 0.17, "share_of_its_oxygens_on_Hf": 0.78}, "Nd": {"effective_coordination_number": 5.62, "oxygen_bond_angstrom": 2.396, "share_of_its_oxygens_on_Si": 0.48, "share_of_its_oxygens_on_Hf": 0.52}}, "Si_O_Si_bridges": 41, "oxygens_on_one_Si": 14, "O_O_bonds": 0}, "structure_from_the_learned_potentials": {"cell_angstrom": [10.5, 10.5, 29.0], "elements": "O O O Si O Si O Si O O O Si Si O Si O Si O O Si O O O Si Si O O O Si Si O Si O Si O Si O Si O Si O O Si O Si O O O O Si O O O O O O O O O O Si O Si O Si O O O O O Si O O O O O Hf O Hf Hf Hf Hf O O O O Hf O O Hf O O Hf O O Hf O O Hf O O O Hf O O O O Hf O Hf Hf O O O Hf O Hf O Hf O Hf O O Hf O O O O O O O O O O Hf Hf O Hf O Hf O O Hf O O O O O Lu O O O O Nd Nd Nd O Nd O Lu O O Lu Lu", "tags": "00010110010111000001011011011100011010101001101101001010110000110101000111112111221121212222221222112111212122122211121211122221211211212212211211111111111111111111", "positions_angstrom": [[5.747, 2.725, 7.513], [1.735, 3.892, 5.544], [0.318, 4.396, 7.69], [6.419, 2.872, 9.015], [6.294, 5.914, 7.373], [2.425, 2.132, 12.497], [1.193, 3.962, 10.115], [0.259, 4.372, 6.063], [9.318, 0.576, 5.282], [7.896, 9.374, 10.214], [5.131, 6.697, 5.277], [10.25, 6.823, 11.025], [0.652, 5.068, 9.072], [4.64, 10.254, 17.167], [8.843, 1.992, 5.942], [10.344, 5.91, 5.66], [7.461, 5.685, 8.475], [9.013, 8.357, 5.922], [1.593, 8.544, 7.646], [6.798, 8.162, 10.429], [6.5, 4.325, 5.322], [5.542, 8.86, 9.697], [0.876, 5.898, 11.906], [5.953, 2.95, 5.924], [1.658, 7.848, 9.111], [6.433, 8.02, 12.01], [3.918, 0.04, 8.509], [9.872, 5.698, 9.89], [0.758, 4.223, 11.664], [4.208, 8.953, 8.852], [9.634, 3.344, 5.452], [9.035, 6.769, 6.124], [1.346, 0.962, 8.315], [3.512, 0.874, 17.346], [5.416, 10.018, 13.377], [6.416, 5.857, 5.743], [0.473, 8.047, 10.209], [2.049, 9.017, 6.164], [7.106, 1.461, 9.518], [10.226, 0.905, 8.345], [7.147, 6.718, 9.735], [4.352, 7.884, 7.616], [3.193, 3.701, 6.272], [1.739, 6.247, 8.852], [5.14, 3.331, 11.844], [0.735, 9.336, 5.306], [3.0, 8.414, 9.8], [4.018, 2.127, 12.215], [9.304, 1.963, 7.511], [5.519, 8.391, 13.358], [8.743, 6.346, 7.697], [9.842, 10.011, 7.619], [1.389, 1.525, 11.44], [4.4, 3.028, 5.359], [9.095, 7.25, 11.985], [3.531, 5.275, 6.753], [5.383, 3.296, 10.198], [1.733, 1.577, 13.869], [7.236, 1.981, 5.607], [2.794, 10.474, 6.271], [9.833, 9.723, 6.019], [7.792, 6.409, 5.169], [8.114, 0.477, 10.34], [8.19, 0.803, 11.955], [3.943, 6.858, 6.379], [9.643, 0.856, 9.873], [7.516, 4.09, 8.792], [1.425, 5.222, 15.181], [2.828, 7.73, 5.566], [3.059, 2.506, 7.394], [2.815, 0.906, 7.624], [4.042, 7.792, 13.38], [9.452, 5.514, 19.89], [4.84, 7.581, 17.816], [7.87, 10.338, 14.687], [7.596, 2.599, 18.139], [0.592, 5.601, 23.401], [5.668, 0.277, 19.792], [7.616, 1.307, 19.688], [10.197, 1.363, 12.609], [2.344, 8.265, 22.296], [7.591, 5.601, 23.401], [9.94, 3.522, 12.203], [9.075, 3.639, 16.299], [7.593, 6.854, 21.817], [7.547, 5.266, 18.243], [9.342, 8.264, 22.299], [7.56, 7.961, 18.04], [7.59, 4.13, 22.013], [5.839, 3.014, 22.303], [0.591, 9.38, 22.013], [9.34, 4.453, 23.828], [7.593, 0.349, 23.407], [7.59, 1.603, 21.825], [9.273, 8.047, 20.131], [0.592, 0.348, 23.407], [5.846, 9.702, 23.828], [2.342, 4.451, 23.831], [5.881, 9.272, 18.433], [0.231, 2.45, 17.999], [7.594, 9.382, 22.01], [5.907, 7.962, 20.152], [0.669, 1.556, 19.663], [2.054, 3.772, 12.577], [5.837, 1.646, 23.779], [0.39, 7.704, 17.884], [2.34, 6.894, 23.769], [9.289, 4.025, 18.409], [5.842, 6.896, 23.771], [4.09, 5.601, 23.399], [6.718, 0.955, 13.565], [4.088, 4.128, 22.011], [9.34, 9.7, 23.831], [9.343, 1.644, 23.779], [0.204, 6.494, 16.211], [9.356, 2.771, 20.152], [5.922, 3.892, 17.999], [2.339, 1.641, 23.782], [7.79, 6.724, 19.737], [5.839, 4.456, 23.825], [3.983, 6.787, 19.587], [2.679, 0.625, 18.791], [2.323, 8.006, 20.175], [2.34, 3.011, 22.306], [0.591, 6.853, 21.816], [4.092, 6.854, 21.816], [2.344, 9.699, 23.826], [5.899, 2.792, 20.109], [9.344, 6.894, 23.773], [10.114, 10.372, 16.495], [6.773, 2.17, 15.155], [0.591, 1.601, 21.824], [2.349, 2.687, 20.243], [2.424, 5.613, 19.33], [9.34, 3.013, 22.305], [4.135, 1.753, 19.83], [4.089, 1.602, 21.824], [5.844, 8.265, 22.297], [10.456, 10.049, 13.327], [4.094, 0.348, 23.406], [4.096, 9.381, 22.012], [8.78, 6.52, 15.607], [0.767, 6.603, 19.583], [0.592, 4.128, 22.014], [0.311, 5.151, 17.755], [5.133, 5.182, 19.198], [0.775, 7.999, 15.013], [6.408, 7.752, 14.593], [9.403, 9.247, 18.225], [9.561, 0.306, 19.658], [5.974, 4.754, 16.174], [6.498, 2.834, 12.597], [7.54, 0.008, 18.014], [8.885, 8.386, 13.938], [0.903, 3.046, 15.786], [7.768, 4.104, 14.483], [4.35, 2.312, 17.797], [2.938, 5.925, 13.456], [4.656, 4.734, 12.445], [8.435, 1.286, 16.246], [9.579, 2.061, 14.398], [2.441, 1.032, 16.198], [1.155, 10.091, 15.089], [6.571, 6.757, 16.497]]}, "structure_after_r2SCAN": {"cell_angstrom": [10.5, 10.5, 29.0], "elements": "O O O Si O Si O Si O O O Si Si O Si O Si O O Si O O O Si Si O O O Si Si O Si O Si O Si O Si O Si O O Si O Si O O O O Si O O O O O O O O O O Si O Si O Si O O O O O Si O O O O O Hf O Hf Hf Hf Hf O O O O Hf O O Hf O O Hf O O Hf O O Hf O O O Hf O O O O Hf O Hf Hf O O O Hf O Hf O Hf O Hf O O Hf O O O O O O O O O O Hf Hf O Hf O Hf O O Hf O O O O O Lu O O O O Nd Nd Nd O Nd O Lu O O Lu Lu", "tags": "00010110010111000001011011011100011010101001101101001010110000110101000111112111221121212222221222112111212122122211121211122221211211212212211211111111111111111111", "positions_angstrom": [[5.747, 2.725, 7.513], [1.735, 3.892, 5.544], [0.318, 4.396, 7.69], [6.463, 2.858, 8.993], [6.294, 5.914, 7.373], [2.644, 2.004, 12.204], [1.278, 3.937, 10.074], [0.259, 4.372, 6.063], [9.318, 0.576, 5.282], [7.897, 9.382, 10.329], [5.131, 6.697, 5.277], [10.307, 6.768, 11.027], [0.706, 5.055, 9.063], [5.508, 9.866, 16.702], [8.843, 1.992, 5.942], [10.344, 5.91, 5.66], [7.461, 5.685, 8.475], [9.013, 8.357, 5.922], [1.593, 8.544, 7.646], [6.774, 8.16, 10.426], [6.5, 4.325, 5.322], [5.617, 8.907, 9.586], [0.982, 5.832, 11.864], [5.953, 2.95, 5.924], [1.693, 7.836, 9.106], [6.212, 7.95, 11.921], [3.918, 0.04, 8.509], [9.924, 5.672, 9.872], [0.869, 4.154, 11.637], [4.232, 8.963, 8.837], [9.634, 3.344, 5.452], [9.035, 6.769, 6.124], [1.346, 0.962, 8.315], [4.334, 0.445, 16.855], [5.693, 10.082, 13.41], [6.416, 5.857, 5.743], [0.516, 8.008, 10.214], [2.049, 9.017, 6.164], [7.152, 1.442, 9.502], [10.226, 0.905, 8.345], [7.163, 6.726, 9.728], [4.352, 7.884, 7.616], [3.193, 3.701, 6.272], [1.79, 6.24, 8.832], [5.288, 3.355, 11.799], [0.735, 9.336, 5.306], [3.04, 8.401, 9.799], [4.224, 2.086, 11.997], [9.304, 1.963, 7.511], [5.68, 8.44, 13.408], [8.743, 6.346, 7.697], [9.842, 10.011, 7.619], [1.548, 1.465, 11.159], [4.4, 3.028, 5.359], [9.146, 7.176, 11.985], [3.531, 5.275, 6.753], [5.474, 3.339, 10.158], [2.213, 1.154, 13.512], [7.236, 1.981, 5.607], [2.794, 10.474, 6.271], [9.833, 9.723, 6.019], [7.792, 6.409, 5.169], [8.152, 0.483, 10.358], [8.382, 0.889, 11.932], [3.943, 6.858, 6.379], [9.693, 0.812, 9.875], [7.516, 4.09, 8.792], [2.256, 4.911, 14.96], [2.828, 7.73, 5.566], [3.059, 2.506, 7.394], [2.815, 0.906, 7.624], [4.131, 8.04, 13.644], [10.3, 5.176, 19.5], [5.592, 7.29, 17.46], [8.336, 10.269, 14.343], [8.62, 2.288, 17.59], [1.522, 5.239, 22.903], [6.518, -0.042, 19.352], [8.53, 1.025, 19.199], [10.522, 1.02, 12.416], [3.273, 7.903, 21.799], [8.52, 5.24, 22.903], [10.001, 3.542, 12.161], [10.264, 4.059, 15.823], [8.522, 6.492, 21.32], [8.361, 4.882, 17.858], [10.271, 7.903, 21.802], [8.376, 7.64, 17.572], [8.519, 3.768, 21.516], [6.768, 2.652, 21.806], [1.52, 9.018, 21.516], [10.269, 4.092, 23.331], [8.522, -0.013, 22.909], [8.519, 1.241, 21.328], [10.181, 7.707, 19.647], [1.521, -0.014, 22.91], [6.775, 9.34, 23.331], [3.271, 4.09, 23.333], [6.71, 8.949, 18.039], [0.974, 2.011, 17.409], [8.524, 9.02, 21.512], [6.818, 7.54, 19.693], [1.57, 1.234, 19.137], [2.133, 3.582, 12.529], [6.766, 1.284, 23.282], [1.126, 7.272, 17.334], [3.269, 6.532, 23.271], [10.177, 3.77, 18.001], [6.771, 6.535, 23.273], [5.02, 5.239, 22.902], [7.008, 1.01, 13.551], [5.017, 3.766, 21.513], [10.269, 9.338, 23.334], [10.272, 1.282, 23.282], [0.711, 5.908, 15.837], [10.271, 2.436, 19.67], [6.811, 3.472, 17.25], [3.268, 1.28, 23.284], [8.673, 6.399, 19.256], [6.768, 4.094, 23.328], [4.84, 6.317, 19.153], [3.536, 0.289, 18.32], [3.257, 7.65, 19.63], [3.269, 2.649, 21.808], [1.52, 6.491, 21.318], [5.021, 6.492, 21.318], [3.273, 9.337, 23.329], [6.85, 2.458, 19.577], [10.273, 6.533, 23.275], [10.776, 9.763, 15.82], [7.554, 2.126, 15.141], [1.52, 1.239, 21.326], [3.249, 2.351, 19.741], [3.266, 5.148, 19.204], [10.269, 2.651, 21.807], [5.047, 1.496, 19.309], [5.018, 1.24, 21.326], [6.774, 7.903, 21.799], [10.941, 9.726, 12.948], [5.023, -0.013, 22.909], [5.025, 9.019, 21.515], [9.23, 6.263, 15.14], [1.65, 6.234, 19.123], [1.521, 3.766, 21.516], [1.331, 4.838, 17.556], [5.774, 4.684, 18.323], [1.276, 7.412, 14.506], [6.772, 7.769, 14.42], [10.258, 8.861, 17.744], [10.507, -0.026, 19.131], [6.81, 4.534, 15.585], [6.621, 2.853, 12.599], [8.398, -0.325, 17.618], [9.37, 8.255, 13.965], [1.776, 2.702, 15.346], [8.692, 3.999, 14.11], [5.19, 1.898, 17.219], [3.097, 6.059, 13.234], [4.717, 4.744, 12.318], [9.251, 0.894, 15.874], [10.291, 1.893, 14.232], [3.233, 0.51, 15.713], [2.007, 9.517, 14.526], [7.144, 6.507, 16.1]]}, "notes_on_the_results": {"known_limit": "Where our DFT code holds a lanthanide's 4f shell in the core, it uses pslibrary's PAW files with an added f projector. That projector was set by agreement with VASP, so a repeat in VASP isn't wholly independent. "}, "run_times": ["melt and quench of 2 cells with the learned potential PET-MAD, 64 runs (164 atoms): 2,451 to 6,297 s each on 4 vCPUs (AMD EPYC, Intel Xeon).", "r²SCAN relaxation in our DFT code, 128 runs (164 atoms): 128 to 1,250 s each on 16 vCPUs (AMD EPYC, Intel Xeon).", "HSE06 single point in our DFT code, 4 runs (164 atoms): 422 to 1,020 s each on 16 vCPUs (AMD EPYC, Intel Xeon)."]}